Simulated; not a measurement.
{"formula": "Sr3Zn3Ga8", "space_group": "Immm", "property": "relaxed structure and formation energy", "method": {"name": "r²SCAN", "program": "dft", "known_error": "On alloys and other crystals with few anions or none in our tests, it missed measured formation enthalpies by 0.05 eV per atom and volumes by 1.5% on average. Its competing phases and elements may have used any of our builds. Put on one zero, their energies agreed within 0.13 meV per atom in nine of ten, but about one magnetic run in fifty ended in another state."}, "notes": ["A learned potential took the relaxation's first steps, and DFT finished it. No distortion of lower symmetry was looked for, except any that an order of spins or orbitals brings, so the crystal may be unstable against one.", "The hull is built from a list of measured and predicted phases of these elements, in the same method. Most of those were relaxed by a learned potential and then loosely by DFT, which in a few left the potential's cell as it was.", "The states at the Fermi level are averaged over about 0.1 eV.", "A label such as Sr1 counts that element's sites, in the structure's order.", "The formation energy is relative to fcc Sr (ferromagnetic in r²SCAN, unlike the real metal; the moments lower that metal by about 8 meV per Sr atom), hcp Zn and α-Ga.", "Our list of phases has no other structure of this formula, so none was compared."], "values": {"formation_energy_eV_per_atom": -0.381, "energy_above_hull_meV_per_atom": 81, "cohesive_energy_eV_per_atom": 2.7, "band_gap_eV": 0.0, "states_at_fermi_level_per_eV_per_atom": 0.24, "unenhanced_sommerfeld_coefficient_mJ_per_K2_per_mol_of_atoms": 0.56, "density_g_per_cm3": 5.9, "volume_Å3_per_atom": 20.45, "magnetic_order": "none", "dimensions_of_bonding": 3, "is_polar": false, "nearest_neighbours_Å": {"Ga–Ga": 2.63, "Zn–Ga": 2.65, "Sr–Ga": 3.17}, "neighbours": {"Sr1": "12 Ga (8 at 3.32 and 4 at 3.33 Å) and 4 Zn at 3.70 Å", "Sr2": "12 Ga at 3.17 to 3.60 Å and 4 Zn (2 at 3.22 and 2 at 3.40 Å)", "Zn1": "4 Ga at 2.88 Å, 4 Zn at 2.94 Å and 4 Sr at 3.40 Å [cuboctahedron]", "Zn2": "6 Ga (2 at 2.65 and 4 at 2.93 Å), 2 Zn at 2.94 Å and 4 Sr (2 at 3.22 and 2 at 3.70 Å)", "Ga1": "3 Ga (2 at 2.63 and 1 at 2.74 Å), 3 Zn (1 at 2.88 and 2 at 2.93 Å) and 4 Sr (2 at 3.17, 1 at 3.33 and 1 at 3.45 Å)", "Ga2": "4 Ga (2 at 2.63, 1 at 2.66 and 1 at 2.74 Å), 1 Zn at 2.65 Å and 5 Sr (2 at 3.23, 2 at 3.32 and 1 at 3.60 Å)"}, "lowest_mixture_of_other_formulas": [{"formula": "Sr2ZnGa7", "space_group": "P-4m2", "share_of_atoms": 0.476, "formation_energy_eV_per_atom": -0.468, "structure_is_from": "Alexandria"}, {"formula": "SrZn2Ga2", "space_group": "I4/mmm", "share_of_atoms": 0.417, "formation_energy_eV_per_atom": -0.419, "structure_is_by_analogy": true}, {"formula": "SrGa2", "space_group": "P6/mmm", "share_of_atoms": 0.107, "formation_energy_eV_per_atom": -0.602, "structure_is_from": "the Materials Project"}], "energy_above_that_mixture_meV_per_atom": 81}, "structure": {"cell": {"a": 4.439, "b": 9.781, "c": 13.189}, "sites": [["Sr", "2a", 0, 0, 0], ["Sr", "4i", 0, 0, 0.3043], ["Zn", "2d", 0.5, 0, 0.5], ["Zn", "4h", 0, 0.197, 0.5], ["Ga", "8l", 0, 0.2789, 0.1443], ["Ga", "8l", 0, 0.364, 0.3422]], "relaxed_in": "r²SCAN", "before_relaxation": {"source": "a calculated one from the Alexandria database", "space_group": "Immm", "cell": {"a": 4.512, "b": 9.85, "c": 13.274}, "sites": [["Sr", "2a", 0, 0, 0], ["Sr", "4i", 0, 0, 0.3016], ["Zn", "2d", 0.5, 0, 0.5], ["Zn", "4h", 0, 0.1889, 0.5], ["Ga", "8l", 0, 0.2814, 0.1434], ["Ga", "8l", 0, 0.3632, 0.3435]]}}, "notes_on_the_results": {"notes": ["No moments survive from a start with parallel spins.", "Its electrons could fill whole bands, but these overlap the next by at least 1.03 eV."]}, "run_times": {"relaxation_and_ground_state": ["The learned potential PET-MAD, first guess at the structure, which DFT may not use (14 atoms): 12 s on 4 vCPUs (AMD EPYC).", "r²SCAN single point, 2 runs (14 atoms): 11 s (135 k-points, light settings) and 28 s (45 k-points, spin-polarised) on 4 vCPUs.", "r²SCAN single point, 2 runs (14 atoms): 9 s (135 k-points, spin-polarised, light settings) and 12 s (324 k-points) on 16 vCPUs (AMD EPYC).", "r²SCAN relaxation, 2 runs (14 atoms): 15 s (135 k-points, 5 steps) and 19 s (324 k-points, 4 steps) on 16 vCPUs (AMD EPYC).", "r²SCAN single point with band energies (14 atoms, 160 k-points, bands at 148 k-points): 16 s on 16 vCPUs (AMD EPYC).", "Together these used 22 vCPU-minutes."]}}